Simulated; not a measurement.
{"formula": "H10B2N2", "space_group": "Pc", "property": "electric field gradients and quadrupole couplings", "method": {"name": "r²SCAN+rVV10", "program": "dft", "known_error": "In our tests on 74 crystals, 83 quadrupole couplings of various elements lay typically 10% from the measured ones, and within 25% four times in five, though small ones can be far off."}, "notes": ["The gradients are for atoms at rest. Vzz is the tensor's principal value of largest size. A coupling is the size of eQVzz/h, for the isotope's tabulated quadrupole moment Q (Stone, IAEA, INDC(NDS)-0833, 2021). A site's number counts its element's sites in the structure's order.", "Our tests had no ²H, and no ¹⁴N in a molecule. Where water or a CH₃, NH₃ or NH₄ group turns, a measured coupling is an average, and can be far smaller.", "The remaining notes are on the crystal's structure and ground state.", "In a crystal of molecules, the gap in r²SCAN+rVV10 was typically 35 to 45% narrower than by G₀W₀ in our tests."], "caution": "Some of these results are doubtful; see the notes after them.", "values": {"sites": {"N1": {"Vzz_1e21_V_per_m2": -2.86, "asymmetry": 0.25, "isotope": "14N", "quadrupole_coupling_size_MHz": 1.42, "highest_NQR_line_MHz": 1.15}, "N2": {"Vzz_1e21_V_per_m2": -2.92, "asymmetry": 0.87, "isotope": "14N", "quadrupole_coupling_size_MHz": 1.44, "highest_NQR_line_MHz": 1.4}, "H1": {"Vzz_1e21_V_per_m2": 3.25, "asymmetry": 0.04, "isotope": "2H", "quadrupole_coupling_size_MHz": 0.225, "highest_NQR_line_MHz": 0.171}, "H2": {"Vzz_1e21_V_per_m2": 1.83, "asymmetry": 0.02, "isotope": "2H", "quadrupole_coupling_size_MHz": 0.127, "highest_NQR_line_MHz": 0.096}, "H3": {"Vzz_1e21_V_per_m2": 1.8, "asymmetry": 0.03, "isotope": "2H", "quadrupole_coupling_size_MHz": 0.124, "highest_NQR_line_MHz": 0.094}, "H4": {"Vzz_1e21_V_per_m2": 3.4, "asymmetry": 0.03, "isotope": "2H", "quadrupole_coupling_size_MHz": 0.235, "highest_NQR_line_MHz": 0.177}, "H5": {"Vzz_1e21_V_per_m2": 3.26, "asymmetry": 0.03, "isotope": "2H", "quadrupole_coupling_size_MHz": 0.226, "highest_NQR_line_MHz": 0.171}, "H6": {"Vzz_1e21_V_per_m2": 1.85, "asymmetry": 0.07, "isotope": "2H", "quadrupole_coupling_size_MHz": 0.128, "highest_NQR_line_MHz": 0.098}, "H7": {"Vzz_1e21_V_per_m2": 1.73, "asymmetry": 0.02, "isotope": "2H", "quadrupole_coupling_size_MHz": 0.12, "highest_NQR_line_MHz": 0.091}, "H8": {"Vzz_1e21_V_per_m2": 1.84, "asymmetry": 0.06, "isotope": "2H", "quadrupole_coupling_size_MHz": 0.127, "highest_NQR_line_MHz": 0.097}, "H9": {"Vzz_1e21_V_per_m2": 3.09, "asymmetry": 0.04, "isotope": "2H", "quadrupole_coupling_size_MHz": 0.213, "highest_NQR_line_MHz": 0.162}, "H10": {"Vzz_1e21_V_per_m2": 3.38, "asymmetry": 0.02, "isotope": "2H", "quadrupole_coupling_size_MHz": 0.233, "highest_NQR_line_MHz": 0.176}, "B1": {"Vzz_1e21_V_per_m2": 1.31, "asymmetry": 0.98, "isotope": "11B", "quadrupole_coupling_size_MHz": 1.28, "highest_NQR_line_MHz": 0.737}, "B2": {"Vzz_1e21_V_per_m2": 1.24, "asymmetry": 0.17, "Vzz_axis": "towards a neighbouring N", "isotope": "11B", "quadrupole_coupling_size_MHz": 1.21, "highest_NQR_line_MHz": 0.61}}}, "structure": {"cell": {"a": 7.271, "b": 4.363, "c": 7.452, "beta": 121.55}, "sites": [["N", "2a", 0, 0.2549, 0], ["N", "2a", 0.4086, 0.2564, 0.2734], ["H", "2a", 0.023, 0.1847, 0.8824], ["H", "2a", 0.1471, 0.2499, 0.3541], ["H", "2a", 0.1825, 0.1351, 0.7266], ["H", "2a", 0.4128, 0.4896, 0.2652], ["H", "2a", 0.4414, 0.1767, 0.164], ["H", "2a", 0.5704, 0.2559, 0.6325], ["H", "2a", 0.6054, 0.128, 1.0057], ["H", "2a", 0.7711, 0.2508, 0.5256], ["H", "2a", 0.8546, 0.1674, 0.967], ["H", "2a", 0.9817, 0.4871, 0.9885], ["B", "2a", 0.1851, 0.144, 0.2262], ["B", "2a", 0.6008, 0.1526, 0.4984]], "relaxed_in": "r²SCAN+rVV10", "starting_structure": "a calculated one from the Materials Cloud three-dimensional crystals database, as copied in the data set Massive Atomic Diversity"}, "ground_state": {"method": "r²SCAN+rVV10", "program": "dft", "energy_above_hull_meV_per_atom": 50, "magnetic_order": "none"}, "notes_on_the_results": {"notes": ["By Löwdin's projections, B1's p orbital along the axis of Vzz holds 0.57 electrons, and the two across it 0.86 each on average; B2's p orbital along the axis of Vzz holds 0.63 electrons, and the two across it 0.96 each on average. These counts move charge from anions to cations, so they compare only between sites with like neighbours, and to about 0.03 electron. In our tests such counts followed large changes of a gradient, but not always those of about 10%.", "Where the asymmetry is near 1, Vzz's sign and axis say little."]}, "run_times": {"this_property": ["r²SCAN+rVV10 single point with electric field gradients (28 atoms, 180 k-points): 9 s on 16 vCPUs (AMD EPYC).", "r²SCAN+rVV10 single point (28 atoms, 180 k-points): 11 s on 16 vCPUs (AMD EPYC).", "Together these used 5.3 vCPU-minutes."]}}